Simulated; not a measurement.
{"formula": "TlAgTeCl6", "space_group": "P312", "property": "spin–orbit splittings at the band edges", "method": {"name": "r²SCAN with spin–orbit coupling", "program": "dft", "known_error": "In our tests on 11 semiconductors with no atom heavier than tellurium, r²SCAN's split-off energies were typically 5% under the measured ones (in Carrier and Wei, arXiv:cond-mat/0403409), while its gaps are usually too narrow, and its spin splittings have had only one test against measurement (Sakano et al., arXiv:1205.3005)."}, "notes": ["The bands, and so the gap, were made self-consistent with spin–orbit coupling, with no atom moved.", "Coordinates of k are in the reciprocal axes of the conventional cell.", "The remaining notes are on the crystal's structure and ground state.", "r²SCAN+rVV10 puts Cu's and Ag's filled d levels too high, so such a compound's gap is typically 1 to 2 eV too narrow, and can close.", "With spin–orbit coupling a gap in r²SCAN+rVV10 is usually too narrow, so it needn't be nearer the real one than the gap without."], "structure": {"cell": {"a": 6.925, "c": 6.565}, "sites": [["Tl", "1a", 0, 0, 0], ["Ag", "1d", "1/3", "2/3", 0.5], ["Te", "1f", "2/3", "1/3", 0.5], ["Cl", "6l", 0.3793, 0.0191, 0.7257]], "relaxed_in": "r²SCAN+rVV10", "starting_structure": "a calculated one from the Alexandria database"}, "values": {"r²SCAN_gap_without_the_coupling_eV": 2.41, "r²SCAN_gap_with_the_coupling_eV": 2.02, "valence_top_at": "near k = (0.67, −0.33, 0.12)", "conduction_bottom_at": "near k = (0.08, 0, 0.5)", "valence_spin_splitting_meV": 4, "conduction_spin_splitting_meV": 77, "conduction_spin_splitting_coefficient_α_eV_Å": 0.45}, "ground_state": {"method": "r²SCAN+rVV10", "program": "dft", "energy_above_hull_meV_per_atom": 49, "magnetic_order": "none"}, "notes_on_the_results": {"notes": ["Without the coupling, neither edge is a threefold level that lies clear of the other bands, so no split-off energy is given.", "Spins at the valence edge: the band's two branches lie 4.4 meV apart. The edge is a valley away from the k-points at which time reversal makes them meet, so it has no linear coefficient. Of such points the band comes nearest to the edge at Γ, 105 meV lower, near which its branches part by 2αk, with α of 0.12 eV Å across [0 0 1] and 0.09 along it.", "Spins at the conduction edge: the band's two branches lie 77 meV apart. The edge lies 0.087 Å⁻¹ from A, where time reversal makes them meet, and 18 meV lower than the band there. Near A they part by 2αk, with a linear coefficient α of 0.45 eV Å across [0 0 1] and 0.26 along it. The spins keep mostly to one axis, along [0 0 1]. Their component along it makes up 93% of their squared length, with each direction of k weighted by its splitting squared. But the spin–orbit field that splits the branches keeps less to one axis than the spins do, since they follow it more fully along some axes than along others. The field's share, which is the largest α² over the sum of α² along α's three principal axes, is 43%, and counts as the overall share. Rashba's pattern makes up 0% of the spins' squared length, with the same weights."]}, "run_times": {"this_property": ["r²SCAN single point, 2 runs (9 atoms): 13 s (4×4×4 k-mesh) and 32 s (150 k-points) on 4 vCPUs (Intel Xeon).", "r²SCAN single point with band energies, 3 runs (9 atoms, 4×4×4 k-mesh): from 25 s (bands at 18 k-points) to 41 s (bands at 50 k-points) on 4 vCPUs (Intel Xeon), summing to 97 s.", "r²SCAN+SOC single point with band energies (9 atoms, 4×4×4 k-mesh, with a search for the band edges over many further k-points): 34 s on 16 vCPUs (Intel Xeon).", "Together these used 19 vCPU-minutes."]}}